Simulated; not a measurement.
{"formula": "Tl2TcF6", "space_group": "P-3m1", "property": "phonon spectrum", "method": {"name": "harmonic phonons by finite displacements in r²SCAN", "program": "The DFT code for the forces and phonopy 4.13 for the interpolation, with our own scripts for the force constants and sums", "known_error": "In our tests of r²SCAN on magnetic insulators, mostly with a U, the highest optical frequency at Γ, without any longitudinal shift, was typically 1% from the measured one and at worst 35% (17 crystals), and the entropy, which lacks the spins' part, up to 22% too low (4)."}, "notes": ["The force constants are from frozen waves at 6 distinct wavevectors, on a superlattice that is at least 9 Å across.", "Its magnetic state has less symmetry than its space group, as has any distortion that comes with it, which can split modes, and where it makes two kinds of one named point, the softer is listed.", "The LO–TO splitting is from Born charges and ε∞ found by perturbation theory with PBEsol+U, on the crystal as relaxed in PBEsol+U, with a U of 3.5 eV on Tc, so the longitudinal modes and the highest frequency are less sure than the rest.", "The optical frequencies at Γ are without the shift of the longitudinal modes.", "On a superlattice under 10 Å across the displacements may be off by 5% or more, since it has few of the long waves on which they rest.", "The sums over the modes are given whether or not the crystal survives to each temperature, and leave out anharmonicity, thermal expansion and the spins' part.", "An instability between the calculated wavevectors could be missed, as could a weak one to a uniform strain.", "The Debye temperature is that of a Debye spectrum with the same mean frequency, and can lie far from the usual one, which rests on the sound waves.", "The dispersion's lines are in the reciprocal axes of the conventional cell, and run from Γ up to the wave that doubles the primitive cell. A point with * is interpolated, which is least sure for the lowest branches, and can make a real mode imaginary. At ζ = 0 the longitudinal modes have their shift for that direction. On a superlattice under 10 Å across, a low mode with * can be off by half or more, as one was in our test of HfVGe. The moments make some equivalent directions unlike. Each line is only one of those, and its indices don't say which.", "The vibrations are calculated without spin–orbit coupling, which can shift them with such heavy atoms.", "The remaining notes are on the crystal's structure and ground state.", "r²SCAN can choose the wrong magnetic order, or give one to a crystal that really has none."], "caution": "The crystal's structure or ground state is in some doubt; see the notes after the results.", "structure": {"cell": {"a": 5.991, "c": 4.772}, "sites": [["Tl", "2d", "1/3", "2/3", 0.3037], ["Tc", "1a", 0, 0, 0], ["F", "6i", 0.1565, 0.8435, 0.7754]], "relaxed_in": "r²SCAN", "starting_structure": "a calculated one from the Open Quantum Materials Database"}, "values": {"has_imaginary_modes": false, "highest_frequency_cm-1": 601, "optical_frequencies_at_gamma_cm-1": [37, 45, 50, 50, 59, 59, 61, 68, 68, 191, 191, 200, 200, 208, 224, 228, 251, 251, 499, 499, 531, 537, 537, 586], "highest_longitudinal_frequency_at_gamma_cm-1": 601, "frequencies_at_zone_boundary_cm-1": {"L": [29, 30, 32, 48, 49, 59, 71, 74, 78, 82, 87, 88, 169, 175, 193, 207, 210, 239, 243, 253, 278, 502, 514, 530, 537, 538, 584], "M": [30, 31, 32, 36, 37, 52, 69, 70, 71, 78, 85, 95, 188, 196, 202, 212, 219, 226, 228, 253, 260, 501, 514, 515, 532, 586, 596], "A": [37, 37, 39, 39, 43, 60, 65, 65, 70, 70, 79, 90, 172, 172, 203, 204, 210, 210, 248, 249, 249, 504, 504, 530, 530, 577, 587]}, "dispersion_cm-1": {"(ζ, 0, 0)": {"ζ = 0": [0, 0, 0, 37, 45, 50, 50, 59, 61, 68, 68, 112, 191, 193, 200, 200, 208, 224, 228, 251, 264, 499, 499, 531, 537, 586, 601], "ζ = 1/4*": [18, 20, 35, 39, 44, 44, 53, 64, 68, 73, 78, 105, 189, 194, 201, 210, 213, 225, 225, 252, 262, 500, 504, 525, 534, 586, 599], "ζ = 1/2": [30, 31, 32, 36, 37, 52, 69, 70, 71, 78, 85, 95, 188, 196, 202, 212, 219, 226, 228, 253, 260, 501, 514, 515, 532, 586, 596]}, "(ζ, ζ, 0)": {"ζ = 0": [0, 0, 0, 37, 45, 50, 50, 59, 61, 68, 68, 112, 191, 193, 200, 200, 208, 224, 228, 251, 264, 499, 499, 531, 537, 586, 601], "ζ = 1/3*": [23, 30, 30, 47, 47, 48, 70, 75, 79, 79, 84, 84, 193, 193, 213, 215, 215, 217, 226, 257, 257, 502, 502, 513, 570, 570, 586], "ζ = 1/2": [30, 31, 32, 36, 37, 52, 69, 70, 71, 78, 85, 95, 188, 196, 202, 212, 219, 226, 228, 253, 260, 501, 514, 515, 532, 586, 596]}, "(0, 0, ζ)": {"ζ = 0": [0, 0, 0, 37, 50, 50, 59, 59, 61, 68, 68, 97, 191, 191, 200, 200, 208, 224, 238, 251, 251, 499, 499, 537, 537, 586, 589], "ζ = 1/4*": [23, 23, 40, 40, 46, 46, 61, 61, 70, 70, 70, 94, 180, 180, 206, 207, 207, 211, 246, 250, 250, 502, 502, 533, 533, 580, 590], "ζ = 1/2": [37, 37, 39, 39, 43, 60, 65, 65, 70, 70, 79, 90, 172, 172, 203, 204, 210, 210, 248, 249, 249, 504, 504, 530, 530, 577, 587]}}, "density_of_states": {"bin_width_cm-1": 40, "percent_of_modes": [12, 25, 7, 0, 9, 15, 9, 0, 0, 0, 0, 0, 8, 8, 6, 0]}, "mean_frequency_cm-1": 218, "mean_frequency_by_element_cm-1": {"Tl": 43, "Tc": 258, "F": 270}, "debye_temperature_of_the_mean_frequency_K": 418, "widest_gap_cm-1": 221, "branch_groups": [{"branches": 12, "range_cm-1": [0, 112], "kinetic_energy_percent": {"Tl": 50, "F": 38, "Tc": 12}}, {"branches": 9, "range_cm-1": [169, 278], "kinetic_energy_percent": {"F": 93}}, {"branches": 6, "range_cm-1": [499, 601], "kinetic_energy_percent": {"F": 84, "Tc": 16}}], "zero_point_energy_meV_per_atom": 40.5, "vibrational_free_energy_meV_per_atom": {"50 K": 39, "100 K": 33, "200 K": 9, "298 K": -23, "600 K": -164, "1000 K": -409}, "vibrational_entropy_J_per_K_mol_atoms": {"50 K": 7.8, "100 K": 16.1, "200 K": 27.9, "298 K": 36.2, "600 K": 52.3, "1000 K": 64.8}, "isochoric_heat_capacity_J_per_K_mol_atoms": {"50 K": 9.4, "100 K": 14.5, "200 K": 19.5, "298 K": 21.8, "600 K": 24.0, "1000 K": 24.6}, "isochoric_specific_heat_at_298_K_J_per_g_K": 0.317, "mean_on_site_force_constant_N_per_m": {"Tl": 27, "Tc": 635, "F": 117}, "rms_displacement_along_one_axis_at_298_K_Å": {"Tl": 0.169, "Tc": 0.117, "F": 0.168}, "rms_displacement_along_one_axis_at_0_K_Å": {"Tl": 0.047, "Tc": 0.04, "F": 0.075}, "rms_displacement_by_axis_at_298_K_Å": {"Tl": {"c": 0.179, "perpendicular to c": 0.164}, "Tc": {"c": 0.123, "perpendicular to c": 0.114}, "F": {"c": 0.17, "perpendicular to c": 0.167}}}, "ground_state": {"method": "r²SCAN", "program": "dft", "energy_above_hull_meV_per_atom": 0, "magnetic_order": "antiferromagnetic"}, "notes_on_the_results": {"notes": ["The zone's boundary is listed only where a wave doubles the cell. The softest mode there has 99% of its kinetic energy on Tl. Tl moves furthest.", "The forces are those of its calculated antiferromagnetic order at 0 K.", "The remaining notes are on the crystal's structure and ground state.", "Without a U, the gap in r²SCAN of a compound with moments on an open d shell can be several times too narrow."]}, "run_times": {"this_property": ["r²SCAN single point, 76 runs (spin-polarised): from 12 s (18 atoms, 64 k-points) to 98 s (36 atoms, 32 k-points) on 16 vCPUs, summing to 52 min.", "PBEsol+U single point (18 atoms, 36 k-points, spin-polarised): 18 s on 4 vCPUs (AMD EPYC).", "PBEsol+U relaxation, 2 runs (18 atoms, spin-polarised): 7 s (144 k-points, 2 steps) and 13 s (36 k-points, 6 steps) on 16 vCPUs.", "PBEsol+U single point with band energies, 3 runs (18 atoms, 144 k-points, spin-polarised): from 10 s (bands at 53 k-points) to 34 s (bands at 85 k-points) on 16 vCPUs, summing to 56 s.", "PBEsol+U DFPT permittivity and Born charges with their ground state (18 atoms, 36 k-points, further k-points of its own for the field's response, spin-polarised): 44 s on 16 vCPUs (Intel Xeon).", "phonopy, phonon spectrum and thermal properties from given force constants (9 atoms): 4 s on 4 vCPUs (AMD EPYC).", "phonopy, phonon density of states from given force constants (9 atoms): 2 s on 4 vCPUs (AMD EPYC).", "phonopy, phonon dispersion from given force constants (9 atoms): 2 s on 4 vCPUs (AMD EPYC).", "Together these used 15 vCPU-hours."]}}